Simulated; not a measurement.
{"formula": "Ba2Au3Ga", "space_group": "Pmm2", "property": "Mössbauer parameters", "of": {"nucleus": "197Au"}, "method": {"name": "r²SCAN", "program": "dft", "known_error": "Those of linear gold(I) were 11 to 38% too small, and those of square-planar gold(III) up to 1.9 mm/s off, most of all where the measured one is near zero."}, "notes": ["Spin–orbit coupling is left out, which can move the gradients at and beside Au. In our tests it moved some heavy elements' by next to nothing, and Bi's in Bi₂Se₃ by over half.", "Where the asymmetry is near 1, the signs and Vzz's axis say little.", "The line was fitted to shifts from −1.47 to +2.45 mm/s, so one outside that range may be further off."], "values": {"sites": {"Au1": {"isomer_shift_mm_per_s": null, "quadrupole_splitting_mm_per_s": 3.39, "Vzz_1e21_V_per_m2": 31.9, "asymmetry": 0.09, "Vzz_axis": "along a"}, "Au2": {"isomer_shift_mm_per_s": null, "quadrupole_splitting_mm_per_s": 3.9, "Vzz_1e21_V_per_m2": 33.0, "asymmetry": 0.85, "Vzz_axis": "along a"}, "Au3": {"isomer_shift_mm_per_s": null, "quadrupole_splitting_mm_per_s": 3.68, "Vzz_1e21_V_per_m2": 32.4, "asymmetry": 0.66, "Vzz_axis": "along a"}}}, "structure": {"cell": {"a": 4.363, "b": 4.736, "c": 8.179}, "sites": [["Ba", "1a", 0, 0, 0], ["Ba", "1b", 0, 0.5, 0.4793], ["Au", "1c", 0.5, 0, 0.3292], ["Au", "1c", 0.5, 0, 0.678], ["Au", "1d", 0.5, 0.5, 0.129], ["Ga", "1d", 0.5, 0.5, 0.8088]], "relaxed_in": "r²SCAN", "starting_structure": "a calculated one from the Alexandria database"}, "ground_state": {"method": "r²SCAN", "program": "dft", "energy_above_hull_meV_per_atom": 28, "magnetic_order": "none"}, "notes_on_the_results": {"notes": ["The parameters are for atoms at rest. Velocities are for the γ ray of 77.3 keV. The splitting has the sign of eQVzz, for the ground level's tabulated quadrupole moment Q of +547 mb (Stone, IAEA, INDC(NDS)-0833, 2021). A site's number counts its element's sites in the structure's order.", "At Au1 the isomer shift comes out as +5.72 mm/s.", "At Au2 the isomer shift comes out as +5.17 mm/s.", "At Au3 the isomer shift comes out as +5.82 mm/s.", "By Löwdin's projections in the DFT code, Au1's d orbitals hold 9.74 electrons, and dxy + dx²−y² − (dxz + dyz)/2 − dz² is 0.00, with z along the axis of Vzz; Au2's d orbitals hold 9.67 electrons, and dxy + dx²−y² − (dxz + dyz)/2 − dz² is −0.05, with z along the axis of Vzz; Au3's d orbitals hold 9.70 electrons, and dxy + dx²−y² − (dxz + dyz)/2 − dz² is −0.02, with z along the axis of Vzz. These counts move charge from anions to cations, so they compare only between sites with like neighbours, and to about 0.03 electron. A positive imbalance makes Vzz more positive, but uneven p orbitals, which aren't counted, often outweigh it.", "The isomer shift is against a source in Pt, from the density at the nucleus by a straight line that is fitted to the measured shifts of 12 sites. It misses those by nearly a fifth of their range, so the shift isn't given as a value."]}, "run_times": {"this_property": ["r²SCAN single point with electric field gradients (6 atoms, 2,184 k-points): 2.6 min on 4 vCPUs (Intel Xeon).", "r²SCAN single point with electric field gradients on a coarser k-mesh as a check (6 atoms, 1,100 k-points): 52 s on 4 vCPUs (Intel Xeon).", "r²SCAN single point (6 atoms, 540 k-points): 39 s on 4 vCPUs (AMD EPYC).", "Together these used 16 vCPU-minutes."]}}